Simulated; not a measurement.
{"formula": "CeB6", "space_group": "Pm-3m", "property": "the elastic constants, and the bulk, shear and Young's moduli", "method": {"name": "small strains, starting from the crystal as relaxed in revPBE", "program": "our DFT code", "run_in": "revPBE", "as_run": ["Our DFT code strained the relaxed crystal, in revPBE."], "in_general": "The cell is strained slightly along each independent direction, its atoms are relaxed, and the elastic constants are read from the stresses, in the ground state's own method and magnetic order. The moduli are Hill's means for a dense polycrystal at 0 K. They say how a perfect crystal gives at first, and nothing of when it yields or breaks. Our DFT code, VASP or ABINIT gives the forces and stresses, and our own scripts fit the constants to them. Outside our DFT code they also relax the atoms, and they correct VASP's stress for its cutoff."}, "notes": ["Our DFT code strained the relaxed crystal, in revPBE."], "caution": "Some of these results are doubtful; see the notes after them.", "values": {"bulk_modulus_in_GPa": 163, "shear_modulus_in_GPa": 115, "Young's_modulus_in_GPa": 280}, "structure": {"cell": {"a": 4.14}, "sites": [["Ce", "1a", 0, 0, 0], ["B", "6f", 0.1987, 0.5, 0.5]], "relaxed_in": "revPBE", "starting_structure": "a measured one from the Crystallography Open Database"}, "notes_on_the_results": {"notes": ["Elastic constants in GPa (atoms relaxed under strains of about 2%, averaged over magnetic domains): C₁₁ = 466, C₁₂ = 11.8, C₄₄ = 70.8.", "A polycrystal, by Hill's mean: bulk modulus 163 GPa, shear modulus 115 GPa, Young's modulus 280 GPa, Poisson's ratio 0.21. The crystal is so anisotropic that the mean is only a rough guide, since Reuss's and Voigt's bounds put the shear modulus between 97.6 and 133 GPa."]}, "run_times": {"this_calculation": ["Our DFT code, revPBE relaxation in a fixed cell for the elastic constants, 5 runs (14 atoms, 2,048 k-points, spin-polarised): from 18 s (3 steps) to 4.5 min (8 steps) on 16 vCPUs, summing to 10 min.", "Our DFT code, revPBE relaxation in a fixed cell for the elastic constants, with its SCF unconverged (14 atoms, 2,048 k-points, spin-polarised): 1.8 min on 16 vCPUs (AMD EPYC).", "Together these used 3.2 vCPU-hours."]}}